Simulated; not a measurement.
{"formula": "Rb2PtS2", "space_group": "Immm", "property": "large polarons", "method": {"name": "r²SCAN+rVV10, by Fröhlich's model and Feynman's solution of it, from the band masses, the Born charges and the vibrations at Γ, with the response to a field in r²SCAN", "program": "dft", "known_error": "In our tests on six simple semiconductors and halides, the electrons' coupling lay within 20% of the value that follows from measurements in five (listed by Devreese, arXiv:cond-mat/0004497) and was half of it in CuCl (whose measured phonon we took from memory), and holes, edges of d or f bands and compounds of Pb, Bi or Po weren't tested."}, "notes": ["Spin–orbit coupling is left out. Where an edge is made of the levels of Pt, other than s levels, it can change that carrier's mass severalfold, and the other values change with the mass.", "Masses are in electron masses, at the polar phonons' energy from each band edge, and α is the Fröhlich coupling. The model leaves out short-range forces, which can trap a carrier whatever its α.", "Here k is in the reciprocal vectors of the cell that is given.", "The remaining notes are on the crystal's structure and ground state.", "The gap in r²SCAN+rVV10 is typically 20 to 30% too narrow, by our tests."], "caution": "Some of these results are doubtful; see the notes after them.", "structure": {"cell": {"a": 3.636, "b": 7.253, "c": 9.773}, "sites": [["Rb", "4i", 0, 0, 0.3083], ["Pt", "2b", 0, 0.5, 0.5], ["S", "4g", 0, 0.2106, 0]], "relaxed_in": "r²SCAN+rVV10", "starting_structure": "a measured one from the Crystallography Open Database"}, "values": {"electron_frohlich_coupling": 2.28, "electron_polaron_binding_meV": 43, "electron_polaron_mass_m_e": 1.3, "hole_frohlich_coupling": 2.77, "hole_polaron_binding_meV": 54, "hole_polaron_mass_m_e": 2.5, "mean_longitudinal_polar_phonon_meV": 19}, "ground_state": {"method": "r²SCAN+rVV10", "program": "dft", "energy_above_hull_meV_per_atom": 0, "magnetic_order": "none"}, "notes_on_the_results": {"notes": ["ε∞ is 4.98 and ε₀ is 7.84, and 1/ε∞ − 1/ε₀, as a mean over directions, is 0.0779. The longitudinal polar modes that screen most lie between 11 and 41 meV. One mean stands for them only roughly.", "Electrons, at a point near k = (0.26, 0.5, 0): the conductivity mass is 0.77, and α uses ⟨√m⟩² = 0.96. Summed over the polar modes, α is 2.28, and with a mean phonon of 18 meV the length √(ħ/2mω) is 14.7 Å. The polaron is bound by 43.4 meV, and its mass is 1.3. With the band's anisotropy, the coupling is taken to add to the polaron's mass as α = 2.61 would in a round band. By direction and band, the masses run from about 0.39 to 4.3 or more, so one mass stands for them only roughly.", "Holes, at Γ: the conductivity mass is 1.3, and α uses ⟨√m⟩² = 1.5. Summed over the polar modes, α is 2.77, and with a mean phonon of 19 meV the length √(ħ/2mω) is 11.6 Å. The polaron is bound by 53.7 meV, and its mass is 2.5. With the band's anisotropy, the coupling is taken to add to the polaron's mass as α = 3.09 would in a round band. By direction and band, the masses run from about 0.96 to 5.1 or more, so one mass stands for them only roughly. Another valley at a point near k = (0.49, 0, 0.02), 0.06 eV further from the gap, is left out.", "With so narrow a calculated gap, ε∞ and a light band's mass can be far off, and the polarons' values with them.", "The remaining notes are on the crystal's structure and ground state.", "Learned potentials relaxed some other structures of this formula and put them higher, and DFT didn't calculate them, so one may still be lower."]}, "run_times": {"this_property": ["r²SCAN+rVV10 finite-difference Γ-point phonons with their ground state (5 atoms, 135 k-points): 16 s on 16 vCPUs (Intel Xeon).", "r²SCAN DFPT permittivity and Born charges with their ground state (5 atoms, 135 k-points, further k-points of its own for the field's response): 39 s on 4 vCPUs (AMD EPYC).", "r²SCAN+rVV10 single point with band energies, 6 runs (5 atoms, 80 k-points): from 7 s (bands at 15 k-points) to 13 s (bands at 197 k-points) on 4 vCPUs (Intel Xeon), summing to 58 s.", "Together these used 11 vCPU-minutes."]}}